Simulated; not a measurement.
{"formula": "La5CoAg2", "space_group": "Pbam", "property": "orbital make-up of the electronic states", "method": {"name": "r²SCAN, with Löwdin's projections of the states", "program": "our DFT code", "known_error": "In our tests on 61 crystals, our DFT code and VASP agreed within 0.05 eV on a centre and 1 point on a share nine times in ten, but another choice of orbitals often changes a share by 10 to 60% of itself, and typically moves a centre by 0.1 eV, or by 0.3 for an early metal's d and 0.7 for a metal's p."}, "notes": ["Our DFT code projects the states on free atoms' orbitals, made orthogonal by Löwdin's method, and our own script averages over energy, so counts and shares are approximate.", "A shell's centre is the mean energy of the middle 80% of its filled states, over all its element's atoms, and its marks are the means around their 10% and 90% points. Its count includes its share of the bonds, so a formally empty shell has one too.", "Energies are from the Fermi level, and states are counted down to −12 eV, or −17 for La 5d. A shell may have gaps between its marks, so its centre is a mean and needn't be a level. Weight in a distant band can pull a mark far out, and the centre too.", "Densities of states are of both spins, and are converged to about 5%, except beside narrow peaks and in dips. Those at the Fermi level are averaged over about 0.1 eV, so beside a steep edge they take in its tail.", "The rest of the states lies in shells that aren't named, such as most elements' outer s, or in no orbital, as between the atoms. Most metals' empty p shells aren't projected on, so their neighbours' counts and shares take in part of that weight.", "The d shell of La is wide enough to take in part of the neighbours' states, so its weight in the filled states and at the Fermi level can be too high.", "The f shell of La is empty in the free atom, so its count is mixed in from other states, and its weight in the filled states and at the Fermi level depends much on the projection.", "The remaining notes are on the crystal's structure and ground state.", "r²SCAN puts the magnetic metals Cr, Fe and Co too low in energy beside many of their compounds, so one that has been made can seem unstable, most of all where that element is among its competing phases."], "caution": "The crystal's structure or ground state is in some doubt; see the notes after the results.", "values": {"filled_shells": {"La 5d": {"electrons_per_atom": 2.3, "centre_eV": -1.36, "lower_mark_eV": -3.5, "upper_mark_eV": -0.2}, "La 4f": {"electrons_per_atom": 0.1, "centre_eV": -1.25, "lower_mark_eV": -3.7, "upper_mark_eV": -0.1}, "Co 3d": {"electrons_per_atom": 7.9, "centre_eV": -1.81, "lower_mark_eV": -2.2, "upper_mark_eV": -1.3}, "Ag 4d": {"electrons_per_atom": 9.7, "centre_eV": -5.21, "lower_mark_eV": -5.4, "upper_mark_eV": -5.1}}, "states_at_the_fermi_level_per_eV_per_atom": 1.14, "mean_states_per_eV_per_atom_in_ranges_from_the_fermi_level": {"−1.5 to 0 eV": 0.86, "−0.3 to 0 eV": 1.12, "0 to 0.3 eV": 1.06, "0 to 1.5 eV": 1.39}, "shares_at_the_fermi_level_percent": {"La 5d": 71, "La 4f": 7, "Co 3d": 4, "Ag 4d": 1, "the rest": 17}, "states_at_the_fermi_level_per_eV_per_atom_of_its_element": {"La 5d": 1.29, "La 4f": 0.12, "Co 3d": 0.4, "Ag 4d": 0.054}}, "structure": {"cell": {"a": 9.261, "b": 12.919, "c": 4.019}, "sites": [["La", "2a", 0, 0, 0], ["La", "4g", 0.1497, 0.296, 0], ["La", "4h", 0.1638, 0.5649, 0.5], ["Co", "2c", 0, 0.5, 0], ["Ag", "4h", 0.0726, 0.824, 0.5]], "relaxed_in": "r²SCAN", "starting_structure": "a calculated one from the Alexandria database"}, "ground_state": {"method": "r²SCAN", "program": "our DFT code", "energy_above_hull_meV_per_atom": 23, "magnetic_order": "ferromagnetic", "kind_of_order_is_decided_in_this_method": false}, "notes_on_the_results": {"notes": ["Within 1.5 eV of the Fermi level the density of states, per eV and atom and averaged over about 0.1 eV, is highest (2.05) at +1.25 eV. Within 1.5 eV of the Fermi level it is lowest (0.44) at −0.85 eV.", "The remaining notes are on the crystal's structure and ground state.", "DFT often gives a metal weak moments that the real one lacks, so this one's may not be real."]}, "run_times": {"this_property": ["Our DFT code, r²SCAN single point with density of states, 3 runs (16 atoms, 560-point k-mesh for the density of states, spin-polarised): from 4.2 min (108 k-points) to 7.8 min (390 k-points) on 16 vCPUs (AMD EPYC), summing to 20 min."]}}